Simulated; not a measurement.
{"formula": "Y2TaPt9", "space_group": "P4/mmm", "property": "relaxed structure and formation energy", "method": {"name": "r²SCAN", "program": "our DFT code", "known_error": "On alloys and other crystals with few anions or none in our tests, it missed measured formation enthalpies by 0.05 eV per atom and volumes by 1.5% on average. Its competing phases and elements may have used any of our builds. Put on one zero, their energies agreed within 0.13 meV per atom in nine of ten, but about one magnetic run in fifty ended in another state."}, "notes": ["A learned potential took the relaxation's first steps, and DFT finished it. No distortion of lower symmetry was looked for, except any that an order of spins or orbitals brings, so the crystal may be unstable against one.", "The values with spin–orbit coupling rest on a further run, with no atom moved. All the others leave it out. In our tests on six compounds, our DFT code and VASP differed by 0.01 eV per atom on average in the coupling's effect on the formation energy.", "The hull is built from a list of measured and predicted phases of these elements, in the same method. Most of those were relaxed by a learned potential and then loosely by DFT, which in a few left the potential's cell as it was.", "In our tests the cohesive energies of 22 transition metals missed by 0.4 eV per atom on average, and a compound carries its elements' errors in proportion.", "The states at the Fermi level are averaged over about 0.1 eV.", "A label such as Pt1 counts that element's sites, in the structure's order.", "The formation energy is relative to hcp Y (ferromagnetic in r²SCAN, unlike the real metal; the moments lower that metal by about 40 meV per Y atom), bcc Ta and fcc Pt.", "Our list of phases has no other structure of this formula, so none was compared."], "values": {"formation_energy_eV_per_atom": -0.982, "energy_above_hull_meV_per_atom": 0, "cohesive_energy_eV_per_atom": 6.59, "band_gap_eV": 0.0, "states_at_fermi_level_per_eV_per_atom": 0.3, "unenhanced_sommerfeld_coefficient_mJ_per_K2_per_mol_of_atoms": 0.71, "density_g_per_cm3": 17.57, "volume_Å3_per_atom": 16.65, "magnetic_order": "none", "formation_energy_with_spin_orbit_eV_per_atom": -0.945, "band_gap_with_spin_orbit_eV": 0.0, "states_at_fermi_level_with_spin_orbit_per_eV_per_atom": 0.31, "dimensions_of_bonding": 3, "is_polar": false, "nearest_neighbours_Å": {"Pt–Pt": 2.76, "Ta–Pt": 2.76, "Y–Pt": 2.87}, "neighbours": {"Y": "12 Pt (8 at 2.87 and 4 at 2.98 Å) [cuboctahedron]", "Ta": "12 Pt (8 at 2.76 and 4 at 2.87 Å) [cuboctahedron]", "Pt1": "8 Pt at 2.76 Å and 4 Ta at 2.87 Å [cuboctahedron]", "Pt2": "8 Pt (4 at 2.87 and 4 at 2.92 Å) and 4 Y at 2.87 Å [cuboctahedron]", "Pt3": "4 Y at 2.87 Å and 8 Pt at 2.92 Å [cuboctahedron]", "Pt4": "2 Ta at 2.76 Å, 8 Pt (2 at 2.76, 4 at 2.87 and 2 at 2.92 Å) and 2 Y at 2.98 Å [cuboctahedron]"}, "lowest_mixture_of_other_formulas": [{"formula": "Y3TaPt12", "space_group": "P4/mmm", "share_of_atoms": 0.889, "formation_energy_eV_per_atom": -0.999, "structure_is_from": "Alexandria"}, {"formula": "TaPt3", "space_group": "P2_1/m", "share_of_atoms": 0.111, "formation_energy_eV_per_atom": -0.769, "structure_is_from": "the Materials Project"}], "energy_above_that_mixture_meV_per_atom": -9}, "structure": {"cell": {"a": 4.052, "c": 12.168}, "sites": [["Y", "2g", 0, 0, 0.333], ["Ta", "1a", 0, 0, 0], ["Pt", "1c", 0.5, 0.5, 0], ["Pt", "2e", 0, 0.5, 0.5], ["Pt", "2h", 0.5, 0.5, 0.3269], ["Pt", "4i", 0, 0.5, 0.1538]], "relaxed_in": "r²SCAN", "before_relaxation": {"source": "a calculated one from the Alexandria database", "space_group": "P4/mmm", "cell": {"a": 4.088, "c": 12.235}, "sites": [["Y", "2g", 0, 0, 0.3332], ["Ta", "1a", 0, 0, 0], ["Pt", "1c", 0.5, 0.5, 0], ["Pt", "2e", 0, 0.5, 0.5], ["Pt", "2h", 0.5, 0.5, 0.3268], ["Pt", "4i", 0, 0.5, 0.154]]}}, "notes_on_the_results": {"notes": ["The relaxed crystal is itself among the listed phases, one from Alexandria.", "No lower state came from starting with parallel spins."]}, "run_times": {"relaxation_and_ground_state": ["The learned potential PET-MAD, first guess at the structure, which DFT may not use (12 atoms): 11 s on 4 vCPUs (AMD EPYC).", "Our DFT code, r²SCAN single point, 5 runs (12 atoms): from 12 s (144 k-points, light settings) to 21 s (432 k-points) on 4 vCPUs (AMD EPYC), summing to 83 s.", "Our DFT code, r²SCAN relaxation, 2 runs (12 atoms): 9 s (243 k-points, 5 steps) and 13 s (432 k-points, 4 steps) on 16 vCPUs (AMD EPYC).", "Our DFT code, r²SCAN single point with band energies (12 atoms, 256 k-points, bands at 130 k-points): 12 s on 16 vCPUs (AMD EPYC).", "Our DFT code, r²SCAN single point with density of states (12 atoms, 147 k-points, 1,176-point k-mesh for the density of states): 11 s on 16 vCPUs (AMD EPYC).", "Our DFT code, r²SCAN+SOC single point with density of states (12 atoms, 147 k-points, 1,176-point k-mesh for the density of states): 32 s on 16 vCPUs (AMD EPYC).", "Together these used 27 vCPU-minutes."]}}